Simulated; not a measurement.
{"formula": "Dy3Cu4Si4", "space_group": "Immm", "property": "relaxed structure and formation energy", "method": {"name": "r²SCAN", "program": "our DFT code", "known_error": "On compounds of trivalent lanthanides with 4f in the core in our tests, it missed measured volumes by 1.5% and five formation enthalpies by 0.1 eV per atom on average. Its competing phases and elements may have used one too. Put on one zero, their energies agreed within 0.13 meV per atom in nine of ten, but about one magnetic run in fifty ended in another state."}, "notes": ["A learned potential took the relaxation's first steps, and DFT finished it. No distortion of lower symmetry was looked for, except any that an order of spins or orbitals brings, so the crystal may be unstable against one.", "The hull is built from a list of measured and predicted phases of these elements, in the same method. Most of those were relaxed by a learned potential and then loosely by DFT, which in a few left the potential's cell as it was.", "The states at the Fermi level are averaged over about 0.1 eV.", "A label such as Dy1 counts that element's sites, in the structure's order.", "The formation energy is relative to hcp Dy (taken without spin, though weak 5d moments would lower it by about 20 meV per atom), fcc Cu and diamond Si.", "Our list of phases has no other structure of this formula, so none was compared.", "Dy is calculated as trivalent, with its 4f electrons held in the core, so their moment and levels are left out. Its PAW file is pslibrary's, regenerated with an added f projector that was set by agreement with VASP.", "Holding 4f in the core leaves false steps in formation energy from one lanthanide to the next. The energy above the hull mostly cancels these steps. A frozen 4f shell overstates the lanthanides' contraction. In our r²SCAN tests against measured cells, insulators' volumes were typically 2% too large with Pr or Nd and 1 to 2% too small with Dy to Tm, against 0.5% too large with Y, La or Lu."], "values": {"formation_energy_eV_per_atom": -0.691, "energy_above_hull_meV_per_atom": 6, "band_gap_eV": 0.0, "states_at_fermi_level_per_eV_per_atom": 0.2, "unenhanced_sommerfeld_coefficient_mJ_per_K2_per_mol_of_atoms": 0.47, "density_g_per_cm3": 7.77, "volume_Å3_per_atom": 16.6, "magnetic_order_without_4f_moments": "none", "dimensions_of_bonding": 3, "is_polar": false, "nearest_neighbours_Å": {"Si–Si": 2.4, "Cu–Si": 2.44, "Dy–Si": 2.91, "Dy–Cu": 2.93}, "neighbours": {"Dy1": "6 Si (4 at 2.91 and 2 at 2.94 Å), 8 Cu at 3.32 Å and 4 Dy at 3.71 Å", "Dy2": "6 Cu (4 at 2.93 and 2 at 3.00 Å), 6 Si (2 at 2.94 and 4 at 2.97 Å) and 3 Dy (1 at 3.56 and 2 at 3.71 Å) [2 more Si at 3.46 Å]", "Cu": "4 Si (1 at 2.44, 2 at 2.49 and 1 at 2.56 Å), 1 Cu at 2.47 Å and 5 Dy (2 at 2.93, 1 at 3.00 and 2 at 3.32 Å) [2 more Cu at 3.13 Å]", "Si1": "1 Si at 2.40 Å, 2 Cu at 2.44 Å and 6 Dy (2 at 2.91 and 4 at 2.97 Å)", "Si2": "6 Cu (4 at 2.49 and 2 at 2.56 Å) and 3 Dy at 2.94 Å [2 more Dy at 3.46 Å]"}, "lowest_mixture_of_other_formulas": [{"formula": "DyCuSi", "space_group": "P6_3/mmc", "share_of_atoms": 0.545, "formation_energy_eV_per_atom": -0.743, "structure_is_from": "the Materials Project"}, {"formula": "DyCu2Si2", "space_group": "I4/mmm", "share_of_atoms": 0.455, "formation_energy_eV_per_atom": -0.642, "structure_is_from": "the Materials Project"}], "energy_above_that_mixture_meV_per_atom": 6}, "structure": {"cell": {"a": 4.118, "b": 6.505, "c": 13.631}, "sites": [["Dy", "2a", 0, 0, 0], ["Dy", "4j", 0.5, 0, 0.3696], ["Cu", "8l", 0, 0.31, 0.3313], ["Si", "4h", 0, 0.1845, 0.5], ["Si", "4i", 0, 0, 0.216]], "relaxed_in": "r²SCAN", "before_relaxation": {"source": "a calculated one from the Materials Project", "space_group": "Immm", "cell": {"a": 4.122, "b": 6.505, "c": 13.627}, "sites": [["Dy", "2a", 0, 0, 0], ["Dy", "4j", 0.5, 0, 0.3692], ["Cu", "8l", 0, 0.3103, 0.3319], ["Si", "4h", 0, 0.1841, 0.5], ["Si", "4i", 0, 0, 0.2158]]}}, "measured": ["The measured magnetic order is antiferromagnetic, by neutron diffraction, on a powder (Wawrzyńska and Szytuła, Materials Science-Poland, 2006). The calculation holds the 4f electrons of Dy in the core, and so leaves out their moments.", "A real order can be non-collinear, or repeat over a longer distance than any of the few arrangements that are calculated."], "notes_on_the_results": {"notes": ["The relaxed crystal is itself among the listed phases, one from the Materials Project, and the Materials Project or the COD lists a sample in its space group.", "No lower state came from starting with parallel spins."]}, "run_times": {"relaxation_and_ground_state": ["The learned potential PET-OMat, first guess at the structure, which DFT may not use (11 atoms): 10 s on 4 vCPUs (Intel Xeon).", "Our DFT code, r²SCAN single point, 5 runs (11 atoms): from 12 s (200 k-points, light settings) to 26 s (480 k-points) on 4 vCPUs (AMD EPYC), summing to 82 s.", "Our DFT code, r²SCAN relaxation, 2 runs (11 atoms): 11 s (480 k-points, 4 steps) and 12 s (240 k-points, 5 steps) on 16 vCPUs (AMD EPYC).", "Our DFT code, r²SCAN single point with band energies (11 atoms, 240 k-points, bands at 193 k-points): 10 s on 16 vCPUs (AMD EPYC).", "Together these used 15 vCPU-minutes."]}}